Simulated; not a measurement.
{"formula": "Ge8Te7Se", "space_group": "R3m", "property": "surface energy and band edges", "of": {"face": "(1 0 -1 1)", "terminations": ["3 Ge, with 4 Te at 1.59 Å beneath it as cut", "Ge, with Te3Se at 1.72 Å beneath it as cut"]}, "method": {"name": "r²SCAN+rVV10 on a slab", "program": "dft"}, "notes": ["The cut parts a slightly buckled plane of atoms, and a face that ends in the whole plane can have very different values.", "The cut breaks 14.3 Ge–Te (2.80 to 3.22 Å) bonds per nm², besides 3.2 Ge–Se (3.30 Å) and 1.6 Ge–Te (3.33 Å) contacts, for the two new faces together.", "The slab's two sides differ, so its energy and stress are their means, and any pair of numbers is in the order of the terminations.", "The slab is bare and stoichiometric. A learned potential (PET-OMat) chose its cut.", "The values leave out spin–orbit coupling."], "caution": "Some of these results are doubtful; see the notes after them.", "structure": {"cell": {"a": 8.284, "c": 21.624}, "sites": [["Ge", "3a", 0, 0, 0], ["Ge", "3a", 0, 0, 0.4993], ["Ge", "9b", 0.1585, 0.8415, 0.8318], ["Ge", "9b", 0.1654, 0.8346, 0.334], ["Te", "3a", 0, 0, 0.2663], ["Te", "9b", 0.1665, 0.8335, 0.0991], ["Te", "9b", 0.1666, 0.8334, 0.5991], ["Se", "3a", 0, 0, 0.7716]], "relaxed_in": "r²SCAN+rVV10", "starting_structure": "an ordered model of a disordered alloy, made by putting other elements into a structure from the Materials Project or the Crystallography Open Database and relaxing it with the learned potential PET-OMat", "slab": {"atoms": 48, "thickness_A": 20.4, "surface_cell": {"a": 8.28, "b": 8.65, "gamma": 118.6}}}, "values": {"mean_surface_energy_J_per_m2": null, "ionisation_energy_eV": null, "electron_affinity_eV": null}, "ground_state": {"method": "r²SCAN+rVV10", "program": "dft", "energy_above_hull_meV_per_atom": 37, "magnetic_order": "none"}, "notes_on_the_results": {"notes": ["As cut, the slab seems to have an electric field inside, from a polar cut or from charge that passes between its sides, and it wasn't relaxed. Another termination of this face needn't have one. Such a field tilts a slab's levels, and makes its energy depend on its thickness. So its figures are unreliable, and none is given as a value.", "The remaining notes are on the crystal's structure and ground state.", "In r²SCAN+rVV10, a gap as narrow as this crystal's is often half the real one, or less."], "on_the_method": {"known_error": "None applies, since it gives no value."}}, "run_times": {"this_property": ["The learned potential PET-OMat, first guess at the structure, which DFT may not use (16 atoms): 11 s on 4 vCPUs (Intel Xeon).", "The learned potential PET-OMat, screening and relaxations of candidate slabs, 6 runs (at most 128 atoms): from 51 s (1 face) to 4.7 min (12 faces) on 16 vCPUs, summing to 10 min.", "r²SCAN+rVV10 single point, 27 runs: from 20 s (48 atoms, 4 k-points, cell with vacuum) to 6.2 min (80 atoms, 35 k-points, cell with vacuum) on 16 vCPUs (AMD EPYC), summing to 39 min.", "r²SCAN+rVV10 single point, 7 runs (16 atoms): from 35 s (80 k-points) to 3.5 min (441 k-points) on 4 vCPUs, summing to 9.7 min.", "r²SCAN+rVV10 relaxation in a fixed cell, 3 runs (6 k-points, cell with vacuum): from 55 s (48 atoms, 5 steps) to 2.5 min (80 atoms, 6 steps) on 16 vCPUs (AMD EPYC), summing to 5.5 min.", "r²SCAN+rVV10 relaxation in a fixed cell (48 atoms, 6 k-points, cell with vacuum, 5 steps): 5 s on one H100 GPU.", "r²SCAN+rVV10 single point with band energies, 2 runs (80 atoms, 12 k-points, bands at 17 k-points, cell with vacuum): 4.4 to 4.5 min each on 16 vCPUs (AMD EPYC).", "r²SCAN+rVV10 single point with band energies, 2 runs (16 atoms, bands at 1 k-point): 18 s (50 k-points) and 22 s (4×4×4 k-mesh) on 4 vCPUs (AMD EPYC).", "HSE06 single point with band energies (16 atoms, 50 k-points, bands at 3 k-points): 1.8 min on 16 vCPUs (AMD EPYC).", "HSE06 single point, 2 runs (48 atoms, 4 k-points, cell with vacuum): 31 to 33 min each on 32 vCPUs (AMD EPYC).", "Together these used 52 vCPU-hours and 5 s of an H100.", "These runs were for 12 cuts of its faces together."]}}